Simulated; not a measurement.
{"material": "Nb7Ru6B8", "space_group": "P6/m (175)", "method": "Plane-wave PAW DFT in our DFT code, on a perfect, fully ordered crystal, which may really be disordered, or stable only at another pressure or temperature. The main method, r²SCAN, relaxed it at 0 K within its space group, and searched its primitive cell for a lower electronic or magnetic state. Its Fermi surface is in r²SCAN, PBEsol, LAK (the meta-GGA of Lebeda, Aschebrock and Kümmel), HSE06 and r²SCAN with spin–orbit coupling, all from that structure and any moments, with no further search. Spin–orbit coupling is left out unless it's named. The interpolated bands were cut into sheets at a row of energies, for a thermal mean at 295 K, and Chambers's formula was summed over the electrons' semiclassical orbits on them, without magnetic breakdown. Except in any section on phonons, the scattering isn't calculated. Every state is assumed to have either the same mean free path λ or the same relaxation time, whose size then cancels from the weak-field Hall coefficient. In r²SCAN, PBEsol, LAK, HSE06 and r²SCAN with spin–orbit coupling the sheets are the program's coarser ones, since the run with the usual ones failed. The Hall tensors for assumed scattering in r²SCAN, PBEsol, LAK, HSE06 and r²SCAN with spin–orbit coupling, at 295 K, and any bands' parts of them, come instead from further runs, in which our own code summed the weak-field limit of Chambers's formula over the sheets' triangles, with no orbits. Those sheets were cut at the usual accuracy.", "definitions": "The Hall tensor R is that of E = (R B) × J, and is negative for electrons. Its mean is a third of its trace. The Hall density is 1/|eR|, from that mean, and counts the carriers only for a single round pocket. ρλ is the resistivity times an equal path, and its mean is that of the mean conductivity. The Hall mobility is the size of the mean R over the mean resistivity, so in an anisotropic metal it mixes directions. It's left out where the anisotropy is extreme, or puts it above the mobility for every choice of axes. The ballistic conductance is per area of the named plane. x lies along a, y in the plane of a and b, and z at right angles to both.", "tests": "Our tests, as shares of a Hall tensor's largest component (or of 0.5e-10 m³/C, if that is more), for assumed scattering: in the main method, finer meshes and sheets moved about 4,000 metals' tensors at 0 K by a median 0.3%, about one in 100 by over 10%, and the worst by 56%. Our own sum over the triangles stands in for the orbits where the usual sheets failed, where ρλ differs over tenfold between directions, or where the tensors at 0 and 295 K lie very far apart. In PBEsol, VASP with BoltzTraP2 repeated 131 cells of up to 8 atoms within a median 2.5% for equal paths and 5% for equal times, though a tenth were over about 20% off, and the worst 73%. The finer settings moved the mean transverse magnetoresistance at 100 T nm by a median 0.3% of itself and up to 20%, where it's over 0.001%. HSE06's k-mesh is twice as coarse as the others', and neither it nor the phonons' meshes were tested.", "lab_check": "Our Hall coefficients missed their lab check, which was fixed beforehand for equal paths. In 15 nonmagnetic compounds at room temperature, two of them silicides and none an aluminide, the main method's differed from the measured ones by a median 59%, with one sign wrong, and 5 of 14 elements' signs were wrong too. For equal times the compounds' differed by 57%, with no sign wrong. With the phonons' own scattering they differed by 39%, with no sign wrong, in the 14 that gave a value. Most of the measurements are of films or were read off figures, and three doubtful ones were left out. Other studies of three of our worst misses, which we looked for only afterwards, differ from those used by up to tenfold and lie nearer to ours, so these figures may overstate our errors up to twofold.", "doubts": ["Some of these results are doubtful; see the notes after them."], "with_the_phonons'_scattering": "Its phonons weren't calculated, so its stability is unchecked too.", "Hall_coefficient_at_295_K_for_assumed_scattering_1e-10_m3_C": {"r²SCAN": {"equal_mean_free_paths": {"field along a": 2.63, "field along c": -12.0, "mean": -2.25}, "equal_relaxation_times": {"field along a": -1.82, "field along c": -41.9, "mean": -15.2}}, "PBEsol": {"equal_mean_free_paths": {"field along a": 1.57, "field along c": -10.5, "mean": -2.46}, "equal_relaxation_times": {"field along a": -2.1, "field along c": -43.7, "mean": -16.0}}, "LAK": {"equal_mean_free_paths": {"field along a": 3.18, "field along c": -13.9, "mean": -2.51}, "equal_relaxation_times": {"field along a": -1.73, "field along c": -38.9, "mean": -14.1}}, "HSE06": {"equal_mean_free_paths": {"field along a": 3.04, "field along c": -19.4, "mean": -4.45}, "equal_relaxation_times": {"field along a": -1.23, "field along c": -39.5, "mean": -14.0}}, "r²SCAN with spin–orbit coupling": {"equal_mean_free_paths": {"field along a": 2.98, "field along c": -14.0, "mean": -2.69}, "equal_relaxation_times": {"field along a": -1.9, "field along c": -46.5, "mean": -16.8}}}, "its_mean_for_equal_paths": {"sign": "All 5 methods with a value have it negative, though they share that assumption.", "range_across_methods_1e-10_m3_C": 2.2, "as_percent_of_their_mean_size": 77.0}, "from_that_mean": {"r²SCAN": {"sign": "as of electrons", "Hall_density_1e22_per_cm3": 2.77, "Hall_density_per_atom": 0.325, "Hall_mobility_for_each_nm_of_path_cm2_V_s": 0.972}, "PBEsol": {"sign": "as of electrons", "Hall_density_1e22_per_cm3": 2.54, "Hall_density_per_atom": 0.297, "Hall_mobility_for_each_nm_of_path_cm2_V_s": 1.1}, "LAK": {"sign": "as of electrons", "Hall_density_1e22_per_cm3": 2.48, "Hall_density_per_atom": 0.29, "Hall_mobility_for_each_nm_of_path_cm2_V_s": 1.06}, "HSE06": {"sign": "as of electrons", "Hall_density_1e22_per_cm3": 1.4, "Hall_density_per_atom": 0.164, "Hall_mobility_for_each_nm_of_path_cm2_V_s": 1.82}, "r²SCAN with spin–orbit coupling": {"sign": "as of electrons", "Hall_density_1e22_per_cm3": 2.32, "Hall_density_per_atom": 0.271, "Hall_mobility_for_each_nm_of_path_cm2_V_s": 1.14}}, "by_band_in_r²SCAN_for_equal_paths": {"about": "The bands near the Fermi level, upwards in energy, but for those with next to no part. Two that a screw axis sticks together on a face of the zone count as one.", "bands": [{"percent_of_the_conductivity": 8.7, "part_of_the_mean_Hall_coefficient_1e-10_m3_C": 3.29}, {"percent_of_the_conductivity": 24.5, "part_of_the_mean_Hall_coefficient_1e-10_m3_C": -0.683}, {"percent_of_the_conductivity": 24.6, "part_of_the_mean_Hall_coefficient_1e-10_m3_C": -3.09}, {"percent_of_the_conductivity": 38.3, "part_of_the_mean_Hall_coefficient_1e-10_m3_C": 1.59}, {"percent_of_the_conductivity": 3.9, "part_of_the_mean_Hall_coefficient_1e-10_m3_C": -3.29}, {"percent_of_the_conductivity": 0.1, "part_of_the_mean_Hall_coefficient_1e-10_m3_C": -0.062}]}, "magnetoresistance": {"about": "The rise of the resistivity in a field, in % and to no finer than 0.001, for equal paths. It depends only on the field times the path. A mean is over fields and currents along x, y and z. These values have no lab check.", "transverse_mean": {"r²SCAN": {"100 T nm": 3.4, "1000 T nm": 94.0}, "PBEsol": {"100 T nm": 3.6, "1000 T nm": 96.0}, "LAK": {"100 T nm": 3.5, "1000 T nm": 92.0}, "HSE06": {"100 T nm": 3.1, "1000 T nm": 83.0}, "r²SCAN with spin–orbit coupling": {"100 T nm": 3.2, "1000 T nm": 92.0}}, "longitudinal_mean": {"r²SCAN": {"100 T nm": 1.5, "1000 T nm": 29.0}, "PBEsol": {"100 T nm": 1.7, "1000 T nm": 32.0}, "LAK": {"100 T nm": 1.5, "1000 T nm": 26.0}, "HSE06": {"100 T nm": 1.2, "1000 T nm": 22.0}, "r²SCAN with spin–orbit coupling": {"100 T nm": 1.4, "1000 T nm": 27.0}}, "in_r²SCAN_at_100_T_nm": {"field along x": {"current along x": 2.1, "current along y": 4.7, "current along z": 1.6}, "field along y": {"current along x": 4.7, "current along y": 2.1, "current along z": 1.6}, "field along z": {"current along x": 4.0, "current along y": 4.0, "current along z": 0.41}}}, "Fermi_surface": {"r²SCAN": {"rho_lambda_1e-16_ohm_m2": {"along a": 40.6, "along c": 12.4, "mean": 23.1}, "mean_speed_1e5_m_s": 2.94, "ballistic_conductance_1e15_S_m2": {"(0001)": 0.472, "(10-10)": 0.218, "(11-20)": 0.215, "(10-11)": 0.452}}, "PBEsol": {"rho_lambda_1e-16_ohm_m2": {"along a": 38.9, "along c": 12.0, "mean": 22.3}, "mean_speed_1e5_m_s": 2.65, "ballistic_conductance_1e15_S_m2": {"(0001)": 0.491, "(10-10)": 0.227, "(11-20)": 0.225, "(10-11)": 0.469}}, "LAK": {"rho_lambda_1e-16_ohm_m2": {"along a": 41.9, "along c": 12.7, "mean": 23.8}, "mean_speed_1e5_m_s": 3.04, "ballistic_conductance_1e15_S_m2": {"(0001)": 0.46, "(10-10)": 0.211, "(11-20)": 0.209, "(10-11)": 0.44}}, "HSE06": {"rho_lambda_1e-16_ohm_m2": {"along a": 49.2, "along c": 12.2, "mean": 24.5}, "mean_speed_1e5_m_s": 3.88, "ballistic_conductance_1e15_S_m2": {"(0001)": 0.465, "(10-10)": 0.186, "(11-20)": 0.183, "(10-11)": 0.445}}, "r²SCAN with spin–orbit coupling": {"rho_lambda_1e-16_ohm_m2": {"along a": 42.2, "along c": 12.6, "mean": 23.7}, "mean_speed_1e5_m_s": 2.88, "ballistic_conductance_1e15_S_m2": {"(0001)": 0.464, "(10-10)": 0.21, "(11-20)": 0.208, "(10-11)": 0.443}}}, "at_0_K": {"Hall_coefficient_1e-10_m3_C": {"r²SCAN": {"equal_mean_free_paths": {"field along a": 0.936, "field along c": -2.68, "mean": -0.27}, "equal_relaxation_times": {"field along a": -1.85, "field along c": -42.2, "mean": -15.3}}}, "largest_change_of_a_component_with_finer_meshes_and_sheets_in_r²SCAN": {"equal_mean_free_paths": {"1e-10_m3_C": 0.01, "percent_of_the_largest_component": 0.4}, "equal_relaxation_times": {"1e-10_m3_C": 0.23, "percent_of_the_largest_component": 0.5}}}, "copper_calculated_likewise": {"Hall_coefficient_at_295_K_1e-10_m3_C": {"with_the_phonons'_scattering": {"r²SCAN": -0.399, "PBEsol": -0.389, "RPBE": -0.477}, "equal_mean_free_paths": {"r²SCAN": -0.357, "PBEsol": -0.358, "LAK": -0.35, "HSE06": -0.375}, "equal_relaxation_times": {"r²SCAN": -0.452, "PBEsol": -0.453, "LAK": -0.444, "HSE06": -0.472}}, "transverse_magnetoresistance_at_100_T_nm_percent": {"r²SCAN": 0.027, "PBEsol": 0.027, "LAK": 0.027, "HSE06": 0.028}}, "structure_in_r²SCAN": {"conventional_cell": {"lengths_A": [9.5407, 9.5407, 3.1161], "angles_deg": [90.0, 90.0, 120.0]}, "primitive_vectors_A": [[9.5407, 0.0, 0.0], [-4.7703, 8.2625, 0.0], [0.0, 0.0, 3.1161]], "fractional_sites": [["Nb", 0.0, 0.0, 0.0], ["Nb", 0.0861, 0.3629, 0.0], ["Nb", 0.6371, 0.7232, 0.0], ["Nb", 0.2768, 0.9139, 0.0], ["Nb", 0.9139, 0.6371, 0.0], ["Nb", 0.3629, 0.2768, 0.0], ["Nb", 0.7232, 0.0861, 0.0], ["Ru", 0.1547, 0.6407, 0.5], ["Ru", 0.3593, 0.5139, 0.5], ["Ru", 0.4861, 0.8453, 0.5], ["Ru", 0.8453, 0.3593, 0.5], ["Ru", 0.6407, 0.4861, 0.5], ["Ru", 0.5139, 0.1547, 0.5], ["B", 0.3333, 0.6667, 0.0], ["B", 0.6667, 0.3333, 0.0], ["B", 0.0654, 0.8466, 0.5], ["B", 0.1534, 0.2188, 0.5], ["B", 0.7812, 0.9346, 0.5], ["B", 0.9346, 0.1534, 0.5], ["B", 0.8466, 0.7812, 0.5], ["B", 0.2188, 0.0654, 0.5]]}, "notes_on_the_results": {"doubts": ["In HSE06 the program warned of a possible lower state, with a gap or unpaired spins, though true metals can get that warning too. None was searched for.", "For a field along at least one axis, the Hall coefficient's sign depends on the scattering.", "In r²SCAN its bands' parts of the mean Hall coefficient for equal paths nearly cancel, so unequal scattering could change even its sign.", "In r²SCAN its ρλ differs 3.3-fold between directions, so a polycrystal's Hall coefficient can lie far from this mean."]}, "run_times": ["r²SCAN relaxation of the crystal, with a search for lower electronic states, in our DFT code (21 atoms): 170 s on 32 vCPUs (AMD EPYC).", "r²SCAN Fermi sheets at 295 K, with their orbits in a magnetic field, in our DFT code, in which at least one calculation stopped for want of memory: 367 s on 16 vCPUs (AMD EPYC 9755).", "r²SCAN Fermi sheets at 295 K, with their orbits in a magnetic field, in our DFT code (21 atoms): 212 s on 16 vCPUs (Intel Xeon).", "r²SCAN Fermi sheets at 0 K, with their orbits in a magnetic field, in our DFT code, 2 runs (21 atoms): 32 to 83 s each on 16 vCPUs (AMD EPYC).", "PBEsol Fermi sheets at 295 K, with their orbits in a magnetic field, in our DFT code, in which at least one calculation stopped for want of memory: 152 s on 16 vCPUs (AMD EPYC).", "PBEsol Fermi sheets at 295 K, with their orbits in a magnetic field, in our DFT code (21 atoms): 66 s on 16 vCPUs (Intel Xeon).", "LAK Fermi sheets at 295 K, with their orbits in a magnetic field, in our DFT code, in which at least one calculation stopped for want of memory: 157 s on 16 vCPUs (AMD EPYC).", "LAK Fermi sheets at 295 K, with their orbits in a magnetic field, in our DFT code (21 atoms): 99 s on 16 vCPUs (AMD EPYC 9755).", "HSE06 Fermi sheets at 295 K, with their orbits in a magnetic field, in our DFT code, in which at least one calculation stopped for want of memory: 277 s on 16 vCPUs (AMD EPYC).", "HSE06 Fermi sheets at 295 K, with their orbits in a magnetic field, in our DFT code (21 atoms): 128 s on 16 vCPUs (Intel Xeon).", "r²SCAN with spin–orbit coupling Fermi sheets at 295 K, with their orbits in a magnetic field, in our DFT code, in which at least one calculation stopped for want of memory: 1,084 s on 16 vCPUs (Intel Xeon).", "r²SCAN with spin–orbit coupling Fermi sheets at 295 K, with their orbits in a magnetic field, in our DFT code (21 atoms): 336 s on 16 vCPUs (AMD EPYC 9755).", "r²SCAN Fermi sheets at 295 K, for the sum over their triangles, in our DFT code (21 atoms): 263 s on 16 vCPUs (AMD EPYC).", "PBEsol Fermi sheets at 295 K, for the sum over their triangles, in our DFT code (21 atoms): 306 s on 16 vCPUs (AMD EPYC).", "LAK Fermi sheets at 295 K, for the sum over their triangles, in our DFT code (21 atoms): 585 s on 16 vCPUs (Intel Xeon).", "HSE06 Fermi sheets at 295 K, for the sum over their triangles, in our DFT code (21 atoms): 882 s on 16 vCPUs (AMD EPYC).", "r²SCAN with spin–orbit coupling Fermi sheets at 295 K, for the sum over their triangles, in our DFT code (21 atoms): 1,805 s on 16 vCPUs (Intel Xeon)."]}